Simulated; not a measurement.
{"formula": "Sr3ScSb3", "space_group": "P2_1/c", "property": "surface energy and band edges", "of": {"face": "(1 0 0)", "termination": "SrSb, with Sr at 1.17 Å beneath it as cut"}, "method": {"name": "r²SCAN+rVV10 on a slab, with HSE06 for the band edges that are marked so", "program": "dft", "known_error": "In our tests on ten faces, ionisation energies were on average 0.4 eV off in HSE06 and 0.8 in r²SCAN, and up to 1.1 and 1.7 too low (MgO), and seven faces' affinities 0.3 and 0.4 eV off on average, and up to 0.9 and 1.2; the surface energy is untested."}, "notes": ["The band edges are the crystal's own, and leave out the face's states in the gap.", "The cut breaks 11.0 Sr–Sb (3.26 to 3.59 Å) bonds per nm², for the two new faces together.", "The slab is bare and stoichiometric. A learned potential (PET-OMat) chose its cut and starting positions, from which r²SCAN+rVV10 relaxed it, with its middle held. A reconstruction may have been missed.", "The values leave out spin–orbit coupling.", "The remaining notes are on the crystal's structure and ground state.", "The gap in r²SCAN+rVV10 is typically 20 to 30% too narrow, by our tests."], "values": {"surface_energy_J_per_m2": 0.64, "ionisation_energy_eV": 4.26, "electron_affinity_eV": 2.9, "ionisation_energy_hse06_eV": 4.35, "electron_affinity_hse06_eV": 2.6, "gap_at_face_eV": 1.26, "filled_surface_states_above_valence_top_eV": 0.1, "tensile_surface_stress_averaged_over_directions_N_per_m": 0.4, "outer_atoms_move_out_from_slab_middle_A": {"Sb": -0.1, "Sr": -0.24}}, "structure": {"cell": {"a": 9.324, "b": 8.369, "c": 13.035, "beta": 98.88}, "sites": [["Sr", "4e", 0.0928, 0.2373, 0.0841], ["Sr", "4e", 0.2223, 0.7399, 0.2254], ["Sr", "4e", 0.4007, 0.1854, 0.8865], ["Sc", "4e", 0.3169, 0.5806, 0.9644], ["Sb", "4e", 0.0969, 0.0771, 0.3362], ["Sb", "4e", 0.2457, 0.6014, 0.4945], ["Sb", "4e", 0.4372, 0.0803, 0.6469]], "relaxed_in": "r²SCAN+rVV10", "starting_structure": "a guess, made by putting other elements into another crystal's structure, and relaxing or resizing it with learned potentials", "slab": {"atoms": 84, "thickness_A": 27.6, "surface_cell": {"a": 8.37, "b": 13.04, "gamma": 90.0}}}, "ground_state": {"method": "r²SCAN+rVV10", "program": "dft", "energy_above_hull_meV_per_atom": 8, "magnetic_order": "none"}, "run_times": {"this_property": ["The learned potential PET-OMat, first guess at the structure, which DFT may not use (28 atoms): 10 s on 4 vCPUs (Intel Xeon).", "The learned potential PET-OMat, screening and relaxations of candidate slabs, 4 runs: from 79 s (at most 128 atoms, 1 face) to 6.4 min (at most 128 atoms, 13 faces) on 16 vCPUs, summing to 12 min.", "r²SCAN+rVV10 relaxation in a fixed cell, 8 runs (4 k-points, cell with vacuum): from 26 s (28 atoms, 4 steps) to 2.1 min (56 atoms, 11 steps) on 16 vCPUs (AMD EPYC), summing to 9.2 min.", "r²SCAN+rVV10 single point, 13 runs: from 10 s (28 atoms, 18 k-points) to 73 s (84 atoms, 6 k-points, cell with vacuum) on 16 vCPUs, summing to 7.9 min.", "r²SCAN+rVV10 single point (28 atoms, 4 k-points, cell with vacuum): 41 s on 4 vCPUs (AMD EPYC).", "r²SCAN+rVV10 single point with band energies, 5 runs: from 15 s (28 atoms, 18 k-points, bands at 1 k-point) to 4.3 min (84 atoms, 6 k-points, bands at 14 k-points, cell with vacuum) on 16 vCPUs (AMD EPYC), summing to 13 min.", "r²SCAN+rVV10 single point with band energies (28 atoms, 8 k-points, bands at 1 k-point): 26 s on 4 vCPUs (AMD EPYC).", "HSE06 single point (28 atoms, 9 k-points): 34 s on 32 vCPUs (Intel Xeon).", "HSE06 single point, 3 runs (cell with vacuum): from 58 s (28 atoms, 4 k-points) to 98 s (56 atoms, 2 k-points) on 16 vCPUs (AMD EPYC), summing to 3.9 min.", "Together these used 13 vCPU-hours.", "These runs were for 4 cuts of its faces together."]}}